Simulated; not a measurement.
{"formula": "Cs2MoS4", "space_group": "Pnma", "property": "relaxed structure and formation energy", "method": {"name": "r²SCAN+rVV10", "program": "dft", "known_error": "On compounds with a large volume per atom in our tests, it missed measured formation enthalpies by 0.06 eV per atom and volumes by 1.7% on average. Its competing phases and elements may have used one too. Put on one zero, their energies agreed within 0.13 meV per atom in nine of ten, but about one magnetic run in fifty ended in another state."}, "notes": ["A learned potential took the relaxation's first steps, and DFT finished it. No distortion of lower symmetry was looked for, except any that an order of spins or orbitals brings, so the crystal may be unstable against one.", "The hull is built from a list of measured and predicted phases of these elements, in the same method. Most of those were relaxed by a learned potential and then loosely by DFT, which in a few left the potential's cell as it was.", "In our tests the cohesive energies of 22 transition metals missed by 0.4 eV per atom on average, and a compound carries its elements' errors in proportion.", "A label such as Cs1 counts that element's sites, in the structure's order.", "The formation energy is relative to bcc Cs, bcc Mo and orthorhombic S₈.", "Our list of phases has no other structure of this formula, so none was compared.", "The gap in r²SCAN+rVV10 is typically 20 to 30% too narrow, by our tests."], "values": {"formation_energy_eV_per_atom": -1.189, "energy_above_hull_meV_per_atom": 0, "cohesive_energy_eV_per_atom": 4.03, "band_gap_eV": 1.97, "gap_is_direct": true, "least_direct_gap_eV": 1.97, "density_g_per_cm3": 3.55, "volume_Å3_per_atom": 32.71, "magnetic_order": "none", "dimensions_of_bonding": 3, "is_polar": false, "nearest_neighbours_Å": {"Mo–S": 2.18, "Cs–S": 3.44}, "neighbours": {"Cs1": "9 S at 3.44 to 3.68 Å", "Cs2": "10 S at 3.64 to 4.03 Å [1 more S at 4.44 Å]", "Mo": "4 S (2 at 2.18, 1 at 2.19 and 1 at 2.20 Å) [MoS₄ tetrahedron]", "S1": "1 Mo at 2.19 Å and 4 Cs (1 at 3.44, 1 at 3.52 and 2 at 3.64 Å)", "S2": "1 Mo at 2.20 Å and 5 Cs at 3.57 to 3.88 Å", "S3": "1 Mo at 2.18 Å and 5 Cs at 3.53 to 4.03 Å"}, "lowest_mixture_of_other_formulas": [{"formula": "Cs3MoS4", "space_group": "Pnma", "share_of_atoms": 0.457, "formation_energy_eV_per_atom": -1.249, "structure_is_by_analogy": true}, {"formula": "Cs2S3", "space_group": "Cmc2_1", "share_of_atoms": 0.286, "formation_energy_eV_per_atom": -1.021, "structure_is_from": "the Materials Project"}, {"formula": "MoS2", "space_group": "P6_3/mmc", "share_of_atoms": 0.257, "formation_energy_eV_per_atom": -0.991, "structure_is_from": "the Materials Project"}], "energy_above_that_mixture_meV_per_atom": -72}, "measured": ["Measured at an unlisted temperature: a = 10.048 Å, b = 7.246 Å and c = 12.783 Å (Zeitschrift für Kristallographie 210, 775, 1995; COD 8104169). The relaxed volume is 1.6% smaller. In the measured cell, the relaxed fractional coordinates put every atom within 0.05 Å of its measured place.", "Measured: volume 33.24 Å³/atom (diffraction)."], "structure": {"cell": {"a": 10.013, "b": 7.2, "c": 12.705}, "sites": [["Cs", "4c", 0.0377, 0.25, 0.168], ["Cs", "4c", 0.3405, 0.25, 0.8962], ["Mo", "4c", 0.2507, 0.25, 0.5786], ["S", "4c", 0.209, 0.25, 0.4097], ["S", "4c", 0.467, 0.25, 0.6073], ["S", "8d", 0.1611, 0.0034, 0.6492]], "relaxed_in": "r²SCAN+rVV10", "before_relaxation": {"source": "a measured one from the Crystallography Open Database", "space_group": "Pnma", "cell": {"a": 10.048, "b": 7.246, "c": 12.783}, "sites": [["Cs", "4c", 0.0348, 0.25, 0.1694], ["Cs", "4c", 0.3427, 0.25, 0.8976], ["Mo", "4c", 0.2523, 0.25, 0.5795], ["S", "4c", 0.2067, 0.25, 0.4127], ["S", "4c", 0.4681, 0.25, 0.6053], ["S", "8d", 0.1646, 0.0051, 0.6509]]}}, "notes_on_the_results": {"notes": ["No moments survive from a start with parallel spins.", "The band gap is direct, at Γ."]}, "run_times": {"relaxation_and_ground_state": ["The learned potential PET-MAD, first guess at the structure, which DFT may not use (28 atoms): 18 s on 4 vCPUs (Intel Xeon).", "r²SCAN+rVV10 single point, 2 runs (28 atoms): 13 s (54 k-points) and 15 s (12 k-points, spin-polarised) on 16 vCPUs (AMD EPYC).", "r²SCAN+rVV10 relaxation (28 atoms, 12 k-points, 6 steps): 15 s on 16 vCPUs (AMD EPYC).", "r²SCAN+rVV10 single point with band energies, 2 runs (28 atoms, 12 k-points): 10 s (bands at 9 k-points) and 21 s (bands at 45 k-points) on 16 vCPUs (AMD EPYC).", "Together these used 21 vCPU-minutes."]}}